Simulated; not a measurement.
{"formula": "La5Cu2Sn", "space_group": "I4/mcm", "property": "electric field gradients and quadrupole couplings", "method": {"name": "r²SCAN", "program": "dft", "known_error": "In our tests on 74 crystals, none a known magnet or with a U, 83 quadrupole couplings lay typically 10% from the measured ones, but small ones can be far off, and in four salts with nearly degenerate d orbitals Fe's Mössbauer splittings were mostly 1.6 to 3 times too large."}, "notes": ["The gradients are for atoms at rest. Vzz is the tensor's principal value of largest size. A coupling is the size of eQVzz/h, for the isotope's tabulated quadrupole moment Q (Stone, IAEA, INDC(NDS)-0833, 2021). A site's number counts its element's sites in the structure's order.", "Spin–orbit coupling is left out, which can move the gradients at and beside Sn. In our tests it moved some heavy elements' by next to nothing, and Bi's in Bi₂Se₃ by over half.", "The gradients are those of the magnetic state, whose order, uneven filling of the orbitals or slight distortion can give a site a gradient or an asymmetry that the structure's symmetry forbids. Where it makes a site's atoms differ, the largest is given. An NQR line leaves out the hyperfine field of that order, which would split it."], "caution": "Some of these results are doubtful; see the notes after them.", "structure": {"cell": {"a": 8.35, "c": 13.579}, "sites": [["La", "4c", 0, 0, 0], ["La", "16l", 0.1577, 0.6577, 0.1424], ["Cu", "8h", 0.3748, 0.8748, 0], ["Sn", "4a", 0, 0, 0.25]], "relaxed_in": "r²SCAN", "starting_structure": "a calculated one from the Alexandria database"}, "values": {"sites": {"La1": {"Vzz_1e21_V_per_m2": -7.67, "asymmetry": 0.0, "isotope": "139La", "quadrupole_coupling_size_MHz": 38.2, "highest_NQR_line_MHz": 8.19}, "La2": {"Vzz_1e21_V_per_m2": 6.87, "asymmetry": 0.82, "isotope": "139La", "quadrupole_coupling_size_MHz": 34.2, "highest_NQR_line_MHz": 6.8}, "Cu": {"Vzz_1e21_V_per_m2": -3.39, "asymmetry": 0.51, "Vzz_axis": "at right angles to c (towards a neighbouring Cu)", "isotope": "63Cu", "quadrupole_coupling_size_MHz": 18.0, "highest_NQR_line_MHz": 9.4}, "Sn": {"Vzz_1e21_V_per_m2": -7.19, "asymmetry": 0.0}}}, "ground_state": {"method": "r²SCAN", "program": "dft", "energy_above_hull_meV_per_atom": 22, "magnetic_order": "ferromagnetic"}, "notes_on_the_results": {"notes": ["By Löwdin's projections, Cu's d orbitals hold 9.67 electrons, and dxy + dx²−y² − (dxz + dyz)/2 − dz² is 0.00, with z along the axis of Vzz. These counts move charge from anions to cations, so they compare only between sites with like neighbours, and to about 0.03 electron. A positive imbalance makes Vzz more positive, but uneven p orbitals, which aren't counted, often outweigh it.", "At La1, La2 and Sn, a coarser mesh of k-points may change the gradient by up to a quarter, or by 0.04 × 10²¹ V/m² where it is small.", "Where the asymmetry is near 1, Vzz's sign and axis say little.", "The remaining notes are on the crystal's structure and ground state.", "DFT often gives a metal weak moments that the real one lacks, so this one's may not be real."]}, "run_times": {"this_property": ["r²SCAN single point with electric field gradients, 2 runs (16 atoms, spin-polarised): 44 s (200 k-points) and 3.1 min (432 k-points) on 16 vCPUs.", "r²SCAN single point (16 atoms, 200 k-points, spin-polarised): 3.5 min on 16 vCPUs (Intel Xeon).", "Together these used 2.0 vCPU-hours."]}}